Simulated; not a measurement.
{"formula": "Th4Cm3O14", "space_group": "C2/m", "property": "magnetic ordering temperature, exchange couplings and magnons", "method": {"name": "r²SCAN fit to collinear orders' energies, with a classical Monte Carlo", "program": "The DFT code and UppASD 6.0.2", "known_error": "Our tests had too few crystals with such spins to give its error."}, "notes": ["The couplings are from the energies of collinear orders, with the relaxed crystal held. 23 runs were made, in cells of up to 42 atoms. The k-meshes have 36 to 72 points.", "The Curie–Weiss temperature is much rougher than an ordering temperature, and can have the wrong sign where couplings compete.", "With the same couplings, quantum spins S would have mean-field and Curie–Weiss temperatures (S + 1)/S times as large as these classical ones.", "An element's sites are numbered as they come in the structure.", "The remaining notes are on the crystal's structure and ground state.", "Nearly all the compounds of Cm from which the hull is built are copies of like elements' compounds, so a missing competing phase is likelier than usual.", "A partly filled 5f shell has several states in r²SCAN, and a calculation can end in one that is up to 0.1 eV per atom above the lowest, with another gap and another ranking of the magnetic orders.", "The ground state's moments on curium are the spins alone, without the orbital moments that spin–orbit coupling brings. The real moments on curium, and their order, may be quite different, or they may vanish.", "r²SCAN puts the filled 5f levels of curium too high and the empty ones too low, so the real gap may be much wider than r²SCAN's, as it was by 1.5 to 2 eV in our tests of three dioxides.", "r²SCAN can choose the wrong magnetic order, or give one to a crystal that really has none."], "caution": "The crystal's structure or ground state is in some doubt; see the notes after the results.", "structure": {"cell": {"a": 12.33, "b": 5.522, "c": 8.734, "beta": 98.12}, "sites": [["Th", "4i", 0.1414, 0, 0.4279], ["Th", "4i", 0.2864, 0, 0.8586], ["Cm", "2a", 0, 0, 0], ["Cm", "4i", 0.429, 0, 0.2849], ["O", "4h", 0, 0.2564, 0.5], ["O", "8j", 0.0686, 0.2498, 0.2127], ["O", "8j", 0.1407, 0.2493, 0.928], ["O", "8j", 0.2129, 0.2531, 0.6445]], "relaxed_in": "r²SCAN", "starting_structure": "a guess, made by putting other elements into another crystal's structure, with its cell estimated from like compounds, by learned potentials and a fit to DFT's volumes"}, "values": {"neel_temperature_K": null}, "ground_state": {"method": "r²SCAN", "program": "dft", "energy_above_hull_meV_per_atom": 21, "magnetic_order": "antiferromagnetic"}, "notes_on_the_results": {"notes": ["Because of the f moments of Cm, none of the figures below is given as a value.", "They are fitted to E = −Σ J e·e over pairs of unit vectors, so a positive J favours parallel spins. There are 14 couplings, out to 7.8 Å, which take in those of longer bonds. Of the couplings, 2 are too small to tell from none, and taken as none. The fit has no separate term for one bond within that reach, at 7.81 Å, so its coupling is either missing or taken in by others. The fit misses the energies by 0.11 meV per spin, where those energies span 22 meV per spin. The spins are Cm1 6.0 and Cm2 6.0 μB, by the orders' net moments. Spin–orbit coupling is left out, and the functional describes the f moments of Cm badly, so what follows may be far from the truth.", "The chief couplings in meV, each with the first atom's number of such neighbours and how their spins lie: Cm1–Cm2 −5.70 (4 at 3.90 Å, opposed), −0.48 (2 at 5.52 Å, opposed), +0.14 (4 at 6.77 Å, parallel), +0.28 (2 at 7.79 Å, opposed); Cm2–Cm2 −7.42 (1 at 3.92 Å, opposed), −0.43 (1 at 5.50 Å, parallel), −0.56 (2 at 5.52 Å, parallel), +0.60 (2 at 6.76 Å, opposed), +0.53 (4 at 6.76 Å, parallel), +0.38 (2 at 6.76 Å, parallel), +0.27 (2 at 6.76 Å, opposed), +0.23 (2 at 7.80 Å, parallel).", "All of one atom's couplings add up to: Cm1 +23.7, Cm2 +19.3 meV. In such a sum each counts as positive where it favours this order. In the model, parallel spins lie 19 meV per spin above this order, with the structure held.", "In the model this order is stable against every small turn, so no spiral, canting or other order lies lower.", "In a classical Monte Carlo (UppASD) it orders at 46 K, against 81 K in mean field. The Curie–Weiss temperature is −68 K for these classical spins.", "Magnons, by UppASD's linear spin-wave theory without anisotropy: their band is 7.9 meV wide, and long waves travel at 2.8 km/s in the fastest direction and 1.3 in the slowest.", "The remaining notes are on the crystal's structure and ground state.", "The ground state's band edges weren't searched for again with spin–orbit coupling, so its gap with that may be too wide."]}, "run_times": {"this_property": ["r²SCAN single point, 23 runs (spin-polarised): from 21 s (42 atoms, 36 k-points) to 2.2 min (42 atoms, 45 k-points) on 16 vCPUs, summing to 26 min.", "UppASD, classical Heisenberg Monte Carlo temperature scan with the model's ground state and spin waves (6 spins and 56 couplings per cell, supercells of some thousands of spins): 18 s on 16 vCPUs (Intel Xeon).", "Together these used 7.0 vCPU-hours."]}}